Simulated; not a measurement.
{"formula": "La3Y7", "space_group": "C2/m", "property": "magnetic ground state among collinear orders", "method": {"name": "r²SCAN", "program": "dft", "known_error": "On metals with no moment on V to Ni or in an f shell in our tests, it told rightly whether a magnet has a net moment or is an antiferromagnet in 4 of 7, gave moments to 7 of 18 that have no magnetic order, and made weak magnets' moments several times too large. Its competing phases and elements may have used any of our builds. Put on one zero, their energies agreed within 0.13 meV per atom in nine of ten, but about one magnetic run in fifty ended in another state."}, "notes": ["The moments are spins alone, and a site's is that within a sphere whose radius is about 0.4 of its atom's shortest bond.", "A label such as La2 counts that element's sites, in the structure's order."], "caution": "Some of these results are doubtful; see the notes after them.", "values": {"magnetic_order": "antiferromagnetic", "kind_of_order_is_decided_in_this_method": true, "net_moment_μB_per_formula_unit": 0.0, "site_moments_μB": {"La2": [0.07, -0.07], "Y3": [0.1, -0.1], "Y4": [0.15, -0.15]}, "list_of_orders": [{"order": "weak moments", "energy_meV_per_magnetic_atom": -9.6}, {"order": "parallel spins (no moment on Y)", "energy_meV_per_magnetic_atom": 0}, {"order": "no moments", "energy_meV_per_magnetic_atom": 0.4}]}, "structure": {"cell": {"a": 17.173, "b": 5.776, "c": 7.126, "beta": 101.89}, "sites": [["La", "2a", 0, 0, 0], ["La", "4i", 0.216, 0, 0.8498], ["Y", "2c", 0, 0, 0.5], ["Y", "4i", 0.2076, 0, 0.3591], ["Y", "4i", 0.3961, 0, 0.2069], ["Y", "4i", 0.407, 0, 0.697]], "relaxed_in": "r²SCAN", "starting_structure": "a calculated one from the Alexandria database"}, "ground_state": {"method": "r²SCAN", "program": "dft", "energy_above_hull_meV_per_atom": 59}, "notes_on_the_results": {"notes": ["By their coarse meshes of k-points, the list's energies can be several meV off.", "Spins are parallel out to 3.31 Å, and opposed in all of the Y3–Y4 pairs at 3.46 Å and in all at 3.68 Å. The spins form alternating (1 1 −1) layers, 2.1 to 2.3 Å apart. DFT often gives a metal weak moments that the real one lacks, so this one's may not be real.", "This is the lowest state found from 11 collinear starts. The list's distances and energies, per magnetic atom, are from rougher runs with fewer k-points, on the structure relaxed from parallel spins. With the two compared states relaxed and with the full k-points, this state lies 10.7 meV per magnetic atom below parallel spins. The atoms that count as magnetic here are 4/7 of the Y."]}}